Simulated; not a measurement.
{"formula": "Tl2VBr6", "space_group": "C2/m", "property": "band gap", "method": {"name": "HSE06, without phonons or spin–orbit coupling", "program": "dft", "known_error": "In our tests on 44 magnetic insulators of 3d metals, HSE06 missed the measured gap, mostly an edge of absorption, by 0.7 eV on average, and was usually too wide."}, "notes": ["Whether the gap is direct is left open, since the calculated cell is nearly 2 copies of a smaller one, whose bands it folds together.", "Spin–orbit coupling, which is left out, may narrow this gap.", "In our tests on 202 insulators with thallium, it took 0.15 eV off the gap in the median, and up to 1.0.", "HSE06 can hold up moments and open a false gap in a compound that is really a metal, as many with one d electron or a mixed valence are.", "HSE06 with spin–orbit coupling isn't set up here for magnets.", "The remaining notes are on the crystal's structure and ground state.", "The crystal's structure is within 0.1 Å of space group I4/m.", "r²SCAN+U+rVV10 can choose the wrong magnetic order, or give one to a crystal that really has none.", "A U can give moments to a compound with one d electron that really has none, as it does the metal SrVO₃, and VO₂, whose ions really pair.", "With a U, an order of the d orbitals can distort a crystal far more than it really does."], "caution": "The crystal's structure or ground state is in some doubt; see the notes after the results.", "structure": {"cell": {"a": 9.917, "b": 10.752, "c": 9.853, "beta": 90.04}, "sites": [["Tl", "8j", 0.2488, 0.2505, 0.2506], ["V", "2a", 0, 0, 0], ["V", "2d", 0, 0.5, 0.5], ["Br", "4g", 0, 0.234, 0], ["Br", "4h", 0, 0.2661, 0.5], ["Br", "4i", 0.0418, 0, 0.7539], ["Br", "4i", 0.2447, 0, 0.044], ["Br", "4i", 0.2547, 0, 0.4591], ["Br", "4i", 0.4577, 0, 0.7461]], "relaxed_in": "r²SCAN+U+rVV10 (U = 1 eV on V)", "starting_structure": "a calculated one from the Alexandria database"}, "values": {"band_gap_eV": 1.38, "gap_type": null, "least_direct_gap_eV": null, "band_gap_with_spin_orbit_eV": null, "sizes_of_the_largest_moments_within_atomic_spheres_μB": {"V": 1.04}}, "ground_state": {"method": "r²SCAN+U+rVV10", "program": "dft", "energy_above_hull_meV_per_atom": 17, "band_gap_eV": 0.61, "band_gap_with_spin_orbit_eV": 0.58, "magnetic_order": "ferromagnetic", "kind_of_order_is_decided_in_this_method": false}, "notes_on_the_results": {"notes": ["The remaining notes are on the crystal's structure and ground state.", "The crystal's relaxation began in space group P2_1/c with 18 atoms in the primitive cell, and didn't keep that symmetry.", "The magnetic order is undecided, since the lowest states are too close to rank with confidence.", "The gap depends on the order: in r²SCAN+U+rVV10 and on the same k-points, another state, with opposed spins and no net moment, has a gap that is 0.20 eV wider."]}, "run_times": {"this_property": ["HSE06 single point with band energies (18 atoms, 18 k-points, bands at 9 k-points, spin-polarised): 62 s on 32 vCPUs (Intel Xeon)."]}}